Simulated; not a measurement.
{"formula": "Li2NiMnTi2O8", "space_group": "C2/m", "property": "relaxed structure and formation energy", "method": {"name": "r²SCAN+U (U = 2.4 eV on Ni, 1.7 eV on Mn and 1.4 eV on Ti)", "program": "dft", "known_error": "On oxides and halides with a U in our tests, it missed measured formation enthalpies by 0.03 eV per atom and volumes by 1% on average. Its competing phases and elements may have used any of our builds. Put on one zero, their energies agreed within 0.13 meV per atom in nine of ten, but about one magnetic run in fifty ended in another state."}, "notes": ["A learned potential took the relaxation's first steps, and DFT finished it. No distortion of lower symmetry was looked for, except any that an order of spins or orbitals brings, so the crystal may be unstable against one.", "The hull is built from a list of measured and predicted phases of these elements, in the same method. Most of those were relaxed by a learned potential and then loosely by DFT, which in a few left the potential's cell as it was.", "The energies of the metals with a U, and of O₂, F₂ and Cl₂, each have a shift that is fitted to measured formation enthalpies.", "A label such as O1 counts that element's sites, in the structure's order.", "The formation energy is relative to bcc Li, Ni's fitted energy, Mn's fitted energy, Ti's fitted energy and O₂'s fitted energy.", "Our list of phases has no other structure of this formula, so none was compared.", "The relaxed crystal is itself among the listed phases, one from the Materials Project.", "Its gap is called direct or indirect in the zone of the magnetic cell, which is twice as large as the crystal's primitive cell and folds its bands.", "In our tests on oxides, the gap in r²SCAN with a U missed measured ones by 0.5 eV on average, and was about as often too wide as too narrow.", "r²SCAN+U can choose the wrong magnetic order, or give one to a crystal that really has none."], "caution": "Some of these results are doubtful; see the notes after them.", "structure": {"cell": {"a": 10.057, "b": 5.913, "c": 5.885, "beta": 124.95}, "sites": [["Li", "4i", 0.377, 0, 0.1403], ["Ni", "2a", 0, 0, 0], ["Mn", "2c", 0, 0, 0.5], ["Ti", "4f", 0.25, 0.25, 0.5], ["O", "4i", 0.236, 0, 0.7158], ["O", "4i", 0.2481, 0, 0.2839], ["O", "8j", 0.0138, 0.2237, 0.2808]], "relaxed_in": "r²SCAN+U (U = 2.4 eV on Ni, 1.7 eV on Mn and 1.4 eV on Ti)", "before_relaxation": {"source": "a calculated one from the Materials Project", "space_group": "C2/m", "cell": {"a": 10.196, "b": 5.949, "c": 5.962, "beta": 124.81}, "sites": [["Li", "4i", 0.3765, 0, 0.1375], ["Ni", "2a", 0, 0, 0], ["Mn", "2c", 0, 0, 0.5], ["Ti", "4f", 0.25, 0.25, 0.5], ["O", "4i", 0.236, 0, 0.7159], ["O", "4i", 0.2478, 0, 0.284], ["O", "8j", 0.0155, 0.2251, 0.2811]]}}, "values": {"formation_energy_eV_per_atom": -2.511, "energy_above_hull_meV_per_atom": 30, "band_gap_eV": 1.68, "gap_is_direct": false, "least_direct_gap_eV": 1.76, "density_g_per_cm3": 4.07, "volume_Å3_per_atom": 10.25, "magnetic_order": "antiferromagnetic", "kind_of_order_is_decided_in_this_method": true, "net_moment_μB_per_formula_unit": 0.0, "dimensions_of_bonding": 3, "is_polar": false, "nearest_neighbours_Å": {"Li–O": 1.91, "Mn–O": 1.91, "Ti–O": 1.94, "Ni–O": 2.06}, "neighbours": {"Li": "4 O (1 at 1.91, 2 at 1.99 and 1 at 2.05 Å) [LiO₄ tetrahedron]", "Ni": "6 O at 2.06 Å [NiO₆ octahedron, angles 80 to 100°]", "Mn": "6 O (4 at 1.91 and 2 at 1.95 Å) [MnO₆ octahedron, angles 85 to 95°]", "Ti": "6 O (2 at 1.94, 2 at 1.95 and 2 at 2.01 Å) [TiO₆ octahedron, angles 82 to 98°]", "O1": "1 Mn at 1.95 Å, 2 Ti at 2.01 Å and 1 Li at 2.05 Å", "O2": "1 Li at 1.91 Å, 2 Ti at 1.94 Å and 1 Ni at 2.06 Å", "O3": "1 Mn at 1.91 Å, 1 Ti at 1.95 Å, 1 Li at 1.99 Å and 1 Ni at 2.06 Å"}, "shortest_distances_of_other_pairs_Å": {"Mn–Ti": 2.92, "Ni–Mn": 2.94, "Ni–Ti": 2.95, "Ti–Ti": 2.96, "Li–Ti": 3.38, "Li–Ni": 3.39, "Li–Mn": 3.43, "Li–Li": 3.47}, "lowest_mixture_of_other_formulas": [{"formula": "Li2NiMn3O8", "space_group": "P4_332", "share_of_atoms": 0.333, "formation_energy_eV_per_atom": -1.968, "structure_is_from": "the Materials Project"}, {"formula": "Li2TiO3", "space_group": "C2/c", "share_of_atoms": 0.286, "formation_energy_eV_per_atom": -2.877, "structure_is_from": "the Materials Project"}, {"formula": "NiTiO3", "space_group": "R-3", "share_of_atoms": 0.238, "formation_energy_eV_per_atom": -2.482, "structure_is_from": "the Materials Project"}, {"formula": "TiO2", "space_group": "I4_1/amd", "share_of_atoms": 0.143, "formation_energy_eV_per_atom": -3.301, "structure_is_from": "the Materials Project"}], "energy_above_that_mixture_meV_per_atom": 30}, "notes_on_the_results": {"notes": ["Through its 4 O, Li shares corners with 3 Ni, 3 Mn and 6 Ti. Through its 6 O, Ni shares edges with 2 Mn and 4 Ti, and corners with 6 Li. Through its 6 O, Mn shares edges with 2 Ni and 4 Ti, and corners with 6 Li. Through its 6 O, Ti shares edges with 2 Ni, 2 Mn and 2 Ti, and corners with 6 Li.", "The TiO₂ in the mixture lies 8 meV per atom below its usual form, which is in space group P4_2/mnm (COD 9001681).", "In rougher runs, whose k-points may differ, another magnetic order lies only 2.4 meV per Ni or Mn atom above the one that is given, and has a gap in r²SCAN+U that is about 0.5 eV narrower.", "Occupations of the d shells' natural orbitals, out of 1 for each spin, with U = 1.7 eV on Mn and 2.4 eV on Ni and 1.4 eV on Ti: Ni, majority 1.00 × 3, 0.99 × 2 and minority 0.99 × 3, 0.17, 0.16; Mn, majority 1.00, 0.99 × 2, 0.49 × 2 and minority 0.33, 0.32, 0.14, 0.12 × 2; Ti, 0.31, 0.30, 0.18, 0.16, 0.14 in both spins."]}, "run_times": {"relaxation_and_ground_state": ["r²SCAN+U single point, 13 runs: from 5 s (14 atoms, 48 k-points, light settings) to 33 s (14 atoms, 300 k-points, spin-polarised) on 4 vCPUs, summing to 3.5 min.", "r²SCAN+U single point, 2 runs (28 atoms, spin-polarised): 6 s (24 k-points, light settings) and 56 s (150 k-points) on 16 vCPUs (AMD EPYC).", "r²SCAN+U relaxation, 2 runs (14 atoms, 4×4×4 k-mesh, spin-polarised): 14 s (5 steps) and 32 s (6 steps) on 4 vCPUs (Intel Xeon).", "r²SCAN+U relaxation (28 atoms, 36 k-points, spin-polarised, 5 steps): 12 s on 16 vCPUs (AMD EPYC).", "r²SCAN+U single point with band energies (28 atoms, 150 k-points, bands at 96 k-points, spin-polarised): 41 s on 16 vCPUs (AMD EPYC).", "r²SCAN+U single point with band energies (28 atoms, 150 k-points, bands at 36 k-points, spin-polarised): 77 s on 4 vCPUs (Intel Xeon 6975P-C).", "Together these used 53 vCPU-minutes."]}}